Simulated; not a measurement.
{"material": "TaV₂ on AlGaN₂(000-1)", "family": "contacts to nitride semiconductors", "design": {"semiconductor": "AlGaN2", "face": "(000-1)", "contact": "TaV2"}, "name": "TaV₂ on AlGaN₂(000-1)", "semiconductor": "AlGaN2", "semiconductor_face": "(000-1)", "contact": "TaV2", "contact_structure": "relaxed from COD 1527465", "contact_space_group": "Fd-3m", "spin": "none, so any magnetic order is left out", "terminating_element": null, "segregated_element": null, "method": "Periodic cells of alternating semiconductor and contact, each with two interfaces and its own orientation of the contact, which takes the strain. The learned potential PET-MAD chose each cell's endings and arrangement. Our DFT code then relaxed all but the semiconductor's middle in r²SCAN (PAW, 480 eV). A barrier joins r²SCAN's Fermi level to the bulk's HSE06 band edges through the electrostatic potential in that middle, with spin–orbit coupling in the valence edge. It is the named face's, and the interface energy is the mean of that face's and the opposite one's. The interface energy is against the bulk semiconductor and the strained contact, whose strain energy is the learned potential's, at the chemical potentials given, which are in the middle of any range that is left free, and against the pure element for any added atoms. That with no reservoir has each cell at the potentials that favour it least, of those that the two crystals allow with the difference between the two mixed elements held as given. A relaxation has settled once its forces are under 0.12 eV/Å and the next step promises under 0.03 eV, or once they are under 0.35 eV/Å and two steps have gained under 0.03 eV.", "check_against_measurements": {"summary": "This method failed its comparison with measurements on such contacts. Against published electron barriers of 13 contacts on GaN and AlN, it was 1.16 eV off (root mean square), though studies of n-type and p-type layers differ by more than that among themselves. Within one study, the difference between two contacts was 1.00 eV off, which is worse than the 0.42 eV of predicting none. AlGaN₂, BN, most compounds and interface energies are unchecked. That comparison came before the search was made to favour stoichiometric faces, and a rerun of most of its cases was still worse than predicting none. The calculated gaps of GaN and AlN are 3.15 and 5.61 eV, against a measured 3.43 (Liu et al., MRS Proceedings) and 6.02 (Physical Review B 82, 075208, 2010). So these values are this method's, and aren't known to be a real contact's.", "properties": {}}, "notes": ["across this face the ordered alloy is a stack of pure planes, and each face is tried with only three of its four endings, so which parent compound's layer the contact meets, and a surplus of up to a plane, needn't be a preference", "on this polar face the barrier is rough, as the potential's slope in the semiconductor's middle is followed in a straight line to the face", "every interface is clean and at 0 K; the search lets the outer 3 to 4 Å of each crystal mix, which for a reactive metal can take up most or all of the contact, as that may be only 11 Å thick", "the search is short and can miss the lowest arrangement, and the barriers have no image lowering or band bending", "the k-mesh is shifted to leave out the zone's centre, so states at a band's very edge aren't sampled; a negative barrier means that the Fermi level lies in the band, and its size is rough", "VASP supplied the band edges' small steps from the k-mesh to the true extrema, and the spin–orbit shift", "the two mixed elements' chemical potentials differ as the energies of formation of AlN and GaN do, or as nearly as the contact allows", "in choosing the cells, any more or less N than a stoichiometric face has was priced at whichever end of the semiconductor's range of chemical potentials favours it least", "AlGaN₂ is an ordered crystal, which stands for the alloy with equal parts", "the search could add or remove outer atoms, so the element that meets the contact needn't be the one that usually ends this face"], "caution": "Some of these results are doubtful; see the notes after them.", "electron_barrier_eV": 2.22, "hole_barrier_eV": 1.96, "hse06_band_gap_eV": 4.18, "interface_energy_J_per_m2": 0.06, "interface_energy_with_no_reservoir_J_per_m2": 0.84, "values_are": "means over the cells", "cells_without_a_result": 0, "barrier_standard_error_eV": 0.71, "barrier_standard_error_is": "from these cells' scatter", "chemical_potentials_against_the_elements_eV": {"Al": -2.6, "Ga": -0.65, "N": -0.65, "Ta": -0.18, "V": -0.09}, "cells": [{"contact_face": "(111)", "contact_strains_percent": [-4.3, -4.3], "area_angstrom2": 60.0, "formula": "Al28Ga28N64Ta18V43", "electron_barrier_eV": 1.52, "hole_barrier_eV": 2.66, "interface_energy_J_per_m2": 0.04, "rough_electron_barrier_at_the_opposite_face_eV": 1.76, "k_mesh": [4, 4, 1], "largest_force_eV_per_angstrom": 0.126, "relaxation_settled": true, "thickest_mixed_layer_angstrom": 2.1, "contact_atoms": 61, "contact_atoms_over_3.6_angstrom_from_the_semiconductors": 30, "structure_from_the_learned_potential": {"lattice_angstrom": [[6.291, 5.448, 0.0], [-7.864, 2.724, 0.0], [-3.654, -0.661, 36.067]], "species": ["Ta", "Ta", "Ta", "V", "V", "V", "Ta", "Ta", "Ta", "N", "V", "N", "N", "N", "V", "V", "N", "V", "V", "N", "V", "V", "N", "V", "Ga", "Ga", "N", "N", "Ga", "N", "Ga", "N", "N", "N", "Ga", "N", "Ga", "Ga", "Al", "Al", "Al", "Al", "Al", "Al", "Al", "N", "N", "N", "N", "N", "N", "N", "Ga", "Ga", "Ga", "Ga", "Ga", "Ga", "Ga", "N", "N", "N", "N", "N", "N", "N", "Al", "Al", "Al", "Al", "Al", "Al", "Al", "N", "N", "N", "N", "N", "N", "N", "Ga", "Ga", "Ga", "Ga", "Ga", "Ga", "Ga", "N", "N", "N", "N", "N", "N", "N", "Al", "Al", "Al", "Al", "Al", "Al", "Al", "N", "N", "N", "N", "N", "N", "N", "Ga", "Ga", "Ga", "Ga", "Ga", "Ga", "Ga", "N", "N", "N", "N", "N", "N", "N", "Al", "Al", "Al", "Al", "Al", "Al", "Al", "N", "N", "N", "N", "N", "N", "N", "V", "V", "V", "V", "V", "V", "V", "V", "N", "Ta", "V", "Ta", "Ta", "V", "V", "Ta", "Ta", "Ta", "V", "V", "V", "V", "V", "V", "V", "V", "V", "Ta", "Ta", "Ta", "V", "V", "V", "Ta", "Ta", "Ta", "V", "V", "V", "V", "V", "V", "V", "V", "V"], "cartesian_positions_angstrom": [[-5.236, 3.565, -13.81], [4.205, 5.382, -13.664], [-0.424, 4.435, -13.396], [2.258, 3.468, -12.904], [-2.698, 2.651, -12.747], [-0.908, 7.242, -12.747], [0.034, 1.736, -12.608], [-3.007, 5.356, -12.456], [1.582, 6.233, -12.354], [5.272, 5.186, -11.943], [-5.416, 3.766, -11.193], [3.179, 3.02, -11.186], [-3.139, 3.631, -11.113], [0.122, 7.371, -11.018], [3.582, 4.92, -10.775], [1.322, 3.624, -10.616], [0.621, 1.795, -10.523], [-1.284, 2.946, -10.458], [-0.364, 5.593, -10.424], [1.772, 5.562, -10.194], [-0.062, -0.028, -10.388], [-3.62, 1.95, -10.184], [-1.926, 1.1, -9.77], [-3.258, 5.118, -9.85], [-0.038, 3.67, -8.091], [-1.551, 6.37, -8.119], [0.004, 0.012, -7.352], [-4.731, 2.687, -7.236], [-1.616, 0.933, -7.856], [-3.135, 5.447, -7.375], [-6.253, 3.681, -7.78], [1.558, 2.78, -7.316], [-0.013, 5.454, -7.306], [-1.526, 2.729, -7.215], [3.137, 3.686, -8.049], [3.138, 5.431, -7.216], [-3.115, 3.538, -7.916], [1.578, 6.306, -7.871], [-4.711, 2.71, -5.326], [-3.143, 5.448, -5.43], [-1.549, 2.732, -5.342], [-0.012, 5.449, -5.391], [-0.006, -0.009, -5.389], [1.57, 2.753, -5.384], [3.145, 5.435, -5.334], [-6.298, 3.639, -4.849], [3.155, 3.615, -4.823], [-3.142, 3.638, -4.825], [-1.581, 6.356, -4.843], [-1.566, 0.903, -4.818], [0.011, 3.647, -4.806], [1.564, 6.346, -4.806], [-6.291, 3.632, -2.846], [3.145, 3.632, -2.846], [-3.145, 3.632, -2.846], [-1.573, 6.356, -2.846], [-1.573, 0.908, -2.846], [0.0, 3.632, -2.846], [1.573, 6.356, -2.846], [-4.718, 2.724, -2.178], [-3.145, 5.448, -2.178], [-1.573, 2.724, -2.178], [0.0, 5.448, -2.178], [0.0, 0.0, -2.178], [1.573, 2.724, -2.178], [3.145, 5.448, -2.178], [-4.718, 2.724, -0.286], [-3.145, 5.448, -0.286], [-1.573, 2.724, -0.286], [0.0, 5.448, -0.286], [0.0, 0.0, -0.286], [1.573, 2.724, -0.286], [3.145, 5.448, -0.286], [-6.291, 3.632, 0.286], [3.145, 3.632, 0.286], [-3.145, 3.632, 0.286], [-1.573, 6.356, 0.286], [-1.573, 0.908, 0.286], [0.0, 3.632, 0.286], [1.573, 6.356, 0.286], [-6.291, 3.632, 2.252], [3.145, 3.632, 2.252], [-3.145, 3.632, 2.252], [-1.573, 6.356, 2.252], [-1.573, 0.908, 2.252], [0.0, 3.632, 2.252], [1.573, 6.356, 2.252], [-4.718, 2.724, 2.919], [-3.145, 5.448, 2.919], [-1.573, 2.724, 2.919], [0.0, 5.448, 2.919], [0.0, 0.0, 2.919], [1.573, 2.724, 2.919], [3.145, 5.448, 2.919], [-4.715, 2.726, 4.807], [-3.143, 5.448, 4.801], [-1.572, 2.726, 4.803], [-0.0, 5.448, 4.807], [0.002, 0.0, 4.804], [1.574, 2.724, 4.802], [3.146, 5.447, 4.801], [-6.291, 3.635, 5.395], [3.147, 3.629, 5.395], [-3.142, 3.636, 5.401], [-1.576, 6.356, 5.397], [-1.574, 0.908, 5.388], [0.001, 3.628, 5.396], [1.574, 6.355, 5.389], [-1.575, 0.907, 7.329], [3.153, 3.624, 7.34], [1.573, 6.356, 7.335], [0.0, 3.624, 7.344], [-6.29, 3.644, 7.343], [-1.583, 6.357, 7.347], [-3.141, 3.642, 7.353], [-0.005, 5.444, 8.002], [-4.719, 2.728, 8.009], [3.151, 5.439, 8.021], [-0.004, 0.01, 8.02], [-1.575, 2.71, 8.04], [1.583, 2.738, 8.051], [-3.15, 5.454, 8.069], [0.004, 5.438, 9.86], [3.134, 5.441, 9.874], [-4.721, 2.736, 9.872], [-0.002, 0.007, 9.882], [-1.588, 2.712, 9.905], [1.568, 2.756, 9.926], [-3.138, 5.451, 9.964], [1.58, 6.348, 10.402], [-6.293, 3.658, 10.457], [-1.555, 6.374, 10.467], [-3.162, 3.631, 10.477], [-0.012, 3.636, 10.487], [-1.584, 0.85, 10.563], [3.162, 3.648, 10.638], [1.367, 6.572, 12.308], [-1.008, 6.586, 12.328], [-6.317, 3.219, 12.342], [-2.968, 3.314, 12.388], [4.149, 4.798, 12.386], [-0.528, 3.76, 12.398], [-1.154, 1.533, 12.447], [2.72, 3.024, 12.615], [2.378, 4.884, 13.231], [-2.313, 5.474, 14.104], [0.671, 4.766, 14.233], [2.95, 6.577, 14.314], [0.973, 2.042, 14.325], [-4.345, 3.737, 14.385], [5.476, 5.532, 14.46], [0.069, 7.364, 15.068], [-1.5, 2.946, 15.155], [3.175, 3.839, 15.176], [-5.456, 4.229, 16.723], [-0.737, 5.168, 16.638], [4.023, 6.067, 16.741], [-3.119, 4.687, 16.692], [1.603, 5.621, 16.689], [0.06, 1.048, 16.729], [-3.889, 2.446, 16.73], [0.831, 3.384, 16.707], [-2.301, 6.948, 16.689], [-1.518, 2.904, 18.295], [3.193, 3.785, 18.298], [0.052, 7.416, 18.294], [1.108, 1.974, 18.854], [-2.055, 5.605, 18.835], [2.666, 6.526, 18.828], [-4.142, 3.796, 19.397], [0.569, 4.706, 19.342], [5.301, 5.607, 19.337], [-0.187, 2.457, 20.955], [-3.373, 6.028, 21.006], [1.334, 6.988, 20.984], [2.193, 2.876, 21.009], [-1.006, 6.518, 20.971], [-2.587, 2.008, 20.933], [-6.447, 3.343, 21.03], [-1.811, 4.245, 20.988], [2.918, 5.137, 20.902]]}, "structure_relaxed_in_r2scan": {"lattice_angstrom": [[6.291, 5.448, 0.0], [-7.864, 2.724, 0.0], [-3.724, -0.554, 36.145]], "species": ["Ta", "Ta", "Ta", "V", "V", "V", "Ta", "Ta", "Ta", "N", "V", "N", "N", "N", "V", "V", "N", "V", "V", "N", "V", "V", "N", "V", "Ga", "Ga", "N", "N", "Ga", "N", "Ga", "N", "N", "N", "Ga", "N", "Ga", "Ga", "Al", "Al", "Al", "Al", "Al", "Al", "Al", "N", "N", "N", "N", "N", "N", "N", "Ga", "Ga", "Ga", "Ga", "Ga", "Ga", "Ga", "N", "N", "N", "N", "N", "N", "N", "Al", "Al", "Al", "Al", "Al", "Al", "Al", "N", "N", "N", "N", "N", "N", "N", "Ga", "Ga", "Ga", "Ga", "Ga", "Ga", "Ga", "N", "N", "N", "N", "N", "N", "N", "Al", "Al", "Al", "Al", "Al", "Al", "Al", "N", "N", "N", "N", "N", "N", "N", "Ga", "Ga", "Ga", "Ga", "Ga", "Ga", "Ga", "N", "N", "N", "N", "N", "N", "N", "Al", "Al", "Al", "Al", "Al", "Al", "Al", "N", "N", "N", "N", "N", "N", "N", "V", "V", "V", "V", "V", "V", "V", "V", "N", "Ta", "V", "Ta", "Ta", "V", "V", "Ta", "Ta", "Ta", "V", "V", "V", "V", "V", "V", "V", "V", "V", "Ta", "Ta", "Ta", "V", "V", "V", "Ta", "Ta", "Ta", "V", "V", "V", "V", "V", "V", "V", "V", "V"], "cartesian_positions_angstrom": [[-5.203, 3.419, -13.811], [4.243, 5.236, -13.7], [-0.383, 4.302, -13.437], [2.296, 3.302, -12.981], [-2.707, 2.532, -12.775], [-0.86, 7.099, -12.786], [0.03, 1.604, -12.673], [-2.96, 5.237, -12.48], [1.638, 6.061, -12.562], [5.304, 4.968, -11.974], [-5.306, 3.69, -11.228], [3.22, 2.925, -11.184], [-3.113, 3.507, -11.089], [0.244, 7.328, -11.024], [3.652, 4.842, -10.829], [1.358, 3.474, -10.702], [0.57, 1.7, -10.612], [-1.3, 2.793, -10.457], [-0.186, 5.557, -10.429], [1.79, 5.389, -10.515], [0.019, -0.129, -10.44], [-3.723, 1.76, -10.224], [-1.949, 1.01, -9.81], [-3.254, 5.053, -9.864], [-0.045, 3.684, -8.108], [-1.532, 6.334, -8.132], [0.018, 0.005, -7.383], [-4.744, 2.731, -7.135], [-1.62, 0.912, -7.872], [-3.13, 5.424, -7.391], [-6.22, 3.678, -7.842], [1.542, 2.771, -7.316], [0.003, 5.456, -7.28], [-1.53, 2.713, -7.229], [3.123, 3.679, -8.069], [3.125, 5.428, -7.228], [-3.155, 3.493, -7.921], [1.565, 6.397, -7.915], [-4.723, 2.725, -5.292], [-3.141, 5.442, -5.453], [-1.554, 2.73, -5.362], [-0.003, 5.446, -5.396], [0.002, -0.013, -5.418], [1.564, 2.744, -5.403], [3.136, 5.432, -5.36], [-6.314, 3.644, -4.806], [3.153, 3.612, -4.818], [-3.135, 3.64, -4.799], [-1.579, 6.354, -4.833], [-1.566, 0.898, -4.814], [0.007, 3.642, -4.793], [1.568, 6.348, -4.778], [-6.291, 3.632, -2.846], [3.145, 3.632, -2.846], [-3.145, 3.632, -2.846], [-1.573, 6.356, -2.846], [-1.573, 0.908, -2.846], [0.0, 3.632, -2.846], [1.573, 6.356, -2.846], [-4.718, 2.724, -2.178], [-3.145, 5.448, -2.178], [-1.573, 2.724, -2.178], [0.0, 5.448, -2.178], [0.0, 0.0, -2.178], [1.573, 2.724, -2.178], [3.145, 5.448, -2.178], [-4.718, 2.724, -0.286], [-3.145, 5.448, -0.286], [-1.573, 2.724, -0.286], [0.0, 5.448, -0.286], [0.0, 0.0, -0.286], [1.573, 2.724, -0.286], [3.145, 5.448, -0.286], [-6.291, 3.632, 0.286], [3.145, 3.632, 0.286], [-3.145, 3.632, 0.286], [-1.573, 6.356, 0.286], [-1.573, 0.908, 0.286], [0.0, 3.632, 0.286], [1.573, 6.356, 0.286], [-6.291, 3.632, 2.252], [3.145, 3.632, 2.252], [-3.145, 3.632, 2.252], [-1.573, 6.356, 2.252], [-1.573, 0.908, 2.252], [0.0, 3.632, 2.252], [1.573, 6.356, 2.252], [-4.718, 2.724, 2.919], [-3.145, 5.448, 2.919], [-1.573, 2.724, 2.919], [0.0, 5.448, 2.919], [0.0, 0.0, 2.919], [1.573, 2.724, 2.919], [3.145, 5.448, 2.919], [-4.717, 2.728, 4.816], [-3.144, 5.448, 4.81], [-1.573, 2.726, 4.812], [-0.001, 5.448, 4.815], [0.0, 0.0, 4.811], [1.572, 2.723, 4.809], [3.144, 5.446, 4.811], [-6.293, 3.636, 5.386], [3.146, 3.628, 5.384], [-3.142, 3.637, 5.39], [-1.575, 6.358, 5.387], [-1.574, 0.908, 5.377], [0.001, 3.629, 5.385], [1.573, 6.357, 5.381], [-1.57, 0.905, 7.332], [3.152, 3.621, 7.343], [1.571, 6.358, 7.344], [0.002, 3.626, 7.347], [-6.289, 3.644, 7.35], [-1.586, 6.361, 7.353], [-3.143, 3.643, 7.357], [-0.01, 5.446, 7.984], [-4.719, 2.729, 7.991], [3.153, 5.437, 7.993], [0.001, 0.01, 8.008], [-1.573, 2.712, 8.007], [1.58, 2.736, 8.034], [-3.15, 5.455, 8.049], [-0.01, 5.445, 9.87], [3.142, 5.446, 9.869], [-4.724, 2.732, 9.887], [0.014, 0.014, 9.905], [-1.584, 2.707, 9.897], [1.563, 2.749, 9.937], [-3.14, 5.446, 9.971], [1.582, 6.344, 10.362], [-6.279, 3.658, 10.47], [-1.566, 6.378, 10.467], [-3.158, 3.621, 10.445], [-0.016, 3.646, 10.467], [-1.578, 0.863, 10.519], [3.158, 3.654, 10.615], [1.292, 6.46, 12.272], [-1.054, 6.631, 12.369], [-6.186, 3.147, 12.398], [-2.962, 3.299, 12.371], [4.094, 4.671, 12.406], [-0.538, 3.695, 12.387], [-1.241, 1.466, 12.44], [2.717, 2.929, 12.61], [2.326, 4.777, 13.246], [-2.317, 5.436, 14.078], [0.61, 4.716, 14.27], [2.875, 6.55, 14.22], [0.928, 1.974, 14.278], [-4.326, 3.726, 14.406], [5.429, 5.503, 14.43], [0.042, 7.312, 15.056], [-1.54, 2.899, 15.121], [3.149, 3.799, 15.153], [-5.503, 4.207, 16.714], [-0.78, 5.127, 16.63], [4.002, 6.028, 16.713], [-3.172, 4.644, 16.697], [1.585, 5.601, 16.672], [0.034, 1.013, 16.7], [-3.911, 2.396, 16.694], [0.792, 3.354, 16.701], [-2.341, 6.911, 16.68], [-1.546, 2.862, 18.296], [3.153, 3.769, 18.303], [0.019, 7.385, 18.288], [1.073, 1.943, 18.861], [-2.092, 5.569, 18.827], [2.638, 6.498, 18.832], [-4.179, 3.763, 19.39], [0.535, 4.673, 19.351], [5.267, 5.574, 19.349], [-0.191, 2.401, 20.969], [-3.408, 6.007, 21.018], [1.28, 6.97, 21.016], [2.173, 2.861, 21.04], [-1.061, 6.483, 20.974], [-2.616, 1.976, 20.974], [-6.485, 3.308, 21.063], [-1.816, 4.176, 20.971], [2.868, 5.128, 20.935]]}}, {"contact_face": "(111)", "contact_strains_percent": [-4.3, -4.3], "area_angstrom2": 60.0, "formula": "Al26Ga28N63Ta18V34", "electron_barrier_eV": 2.93, "hole_barrier_eV": 1.25, "interface_energy_J_per_m2": 0.08, "rough_electron_barrier_at_the_opposite_face_eV": 1.22, "k_mesh": [4, 4, 1], "largest_force_eV_per_angstrom": 0.082, "relaxation_settled": true, "thickest_mixed_layer_angstrom": 1.6, "contact_atoms": 52, "contact_atoms_over_3.6_angstrom_from_the_semiconductors": 23, "structure_from_the_learned_potential": {"lattice_angstrom": [[6.291, 5.448, 0.0], [-7.864, 2.724, 0.0], [3.846, -1.291, 33.494]], "species": ["Ta", "Ta", "Ta", "V", "Ta", "V", "Ta", "V", "Ta", "N", "N", "N", "V", "V", "V", "V", "V", "V", "N", "N", "N", "N", "V", "Ga", "N", "Ga", "N", "N", "Ga", "N", "N", "Ga", "N", "Ga", "Ga", "N", "Ga", "Al", "Al", "Al", "Al", "Al", "Al", "Al", "N", "N", "N", "N", "N", "N", "N", "Ga", "Ga", "Ga", "Ga", "Ga", "Ga", "Ga", "N", "N", "N", "N", "N", "N", "N", "Al", "Al", "Al", "Al", "Al", "Al", "Al", "N", "N", "N", "N", "N", "N", "N", "Ga", "Ga", "Ga", "Ga", "Ga", "Ga", "Ga", "N", "N", "N", "N", "N", "N", "N", "Al", "Al", "Al", "Al", "Al", "Al", "Al", "N", "N", "N", "N", "N", "N", "N", "Ga", "Ga", "Ga", "Ga", "Ga", "Ga", "Ga", "N", "N", "N", "N", "N", "N", "N", "Al", "Al", "Al", "Al", "Al", "N", "N", "N", "N", "N", "N", "N", "Ta", "V", "V", "Ta", "Ta", "V", "Ta", "Ta", "Ta", "V", "V", "V", "V", "V", "V", "V", "V", "V", "Ta", "Ta", "Ta", "V", "V", "V", "Ta", "Ta", "Ta", "V", "V", "V", "V", "V", "V", "V", "V", "V"], "cartesian_positions_angstrom": [[-3.21, 4.017, -13.366], [-0.045, 0.351, -13.163], [1.483, 4.969, -13.11], [2.021, 2.136, -12.589], [4.007, 3.923, -12.418], [-1.156, 5.894, -12.487], [-0.633, 3.238, -12.163], [-2.57, 1.263, -12.423], [-5.146, 2.271, -11.73], [-2.855, 2.994, -11.546], [-0.834, 7.418, -11.265], [-5.536, 4.102, -10.583], [-3.695, 4.563, -10.661], [0.392, 1.207, -10.553], [1.814, 3.341, -10.552], [-2.444, 7.229, -10.332], [2.847, 5.606, -10.418], [-0.041, 5.403, -10.371], [3.652, 3.734, -10.078], [-0.073, 3.331, -10.001], [-1.498, 0.771, -9.772], [1.401, 6.608, -9.866], [-1.879, 2.624, -9.936], [-3.21, 3.698, -8.063], [0.014, 5.431, -7.31], [1.553, 6.428, -7.921], [-1.575, 2.722, -7.35], [3.112, 5.451, -7.294], [0.029, 3.619, -7.909], [1.612, 2.721, -7.343], [-1.541, 8.119, -7.204], [-1.566, 6.316, -8.049], [-4.741, 2.773, -7.284], [3.21, 3.642, -7.918], [-1.535, 0.84, -7.78], [-3.132, 5.452, -7.245], [-6.332, 3.604, -7.956], [-4.718, 2.741, -5.376], [-3.136, 5.446, -5.363], [-1.582, 2.732, -5.401], [-0.002, 5.447, -5.382], [0.016, -0.018, -5.326], [1.585, 2.722, -5.383], [3.129, 5.446, -5.363], [-6.286, 3.643, -4.814], [3.144, 3.632, -4.824], [-3.141, 3.628, -4.822], [-1.565, 6.342, -4.802], [-1.577, 0.909, -4.842], [0.002, 3.624, -4.853], [1.564, 6.363, -4.833], [-6.291, 3.632, -2.846], [3.145, 3.632, -2.846], [-3.145, 3.632, -2.846], [-1.573, 6.356, -2.846], [-1.573, 0.908, -2.846], [0.0, 3.632, -2.846], [1.573, 6.356, -2.846], [-4.718, 2.724, -2.178], [-3.145, 5.448, -2.178], [-1.573, 2.724, -2.178], [0.0, 5.448, -2.178], [0.0, 0.0, -2.178], [1.573, 2.724, -2.178], [3.145, 5.448, -2.178], [-4.718, 2.724, -0.286], [-3.145, 5.448, -0.286], [-1.573, 2.724, -0.286], [0.0, 5.448, -0.286], [0.0, 0.0, -0.286], [1.573, 2.724, -0.286], [3.145, 5.448, -0.286], [-6.291, 3.632, 0.286], [3.145, 3.632, 0.286], [-3.145, 3.632, 0.286], [-1.573, 6.356, 0.286], [-1.573, 0.908, 0.286], [0.0, 3.632, 0.286], [1.573, 6.356, 0.286], [-6.291, 3.632, 2.252], [3.145, 3.632, 2.252], [-3.145, 3.632, 2.252], [-1.573, 6.356, 2.252], [-1.573, 0.908, 2.252], [0.0, 3.632, 2.252], [1.573, 6.356, 2.252], [-4.718, 2.724, 2.919], [-3.145, 5.448, 2.919], [-1.573, 2.724, 2.919], [0.0, 5.448, 2.919], [0.0, 0.0, 2.919], [1.573, 2.724, 2.919], [3.145, 5.448, 2.919], [-4.716, 2.721, 4.808], [-3.153, 5.453, 4.822], [-1.581, 2.723, 4.817], [-0.004, 5.448, 4.813], [0.006, 0.005, 4.814], [1.578, 2.732, 4.826], [3.159, 5.435, 4.82], [-6.282, 3.622, 5.374], [3.147, 3.639, 5.38], [-3.154, 3.622, 5.384], [-1.568, 6.369, 5.365], [-1.567, 0.909, 5.43], [-0.019, 3.634, 5.368], [1.583, 6.351, 5.391], [-1.64, 6.36, 7.317], [1.602, 6.338, 7.327], [0.027, 3.59, 7.326], [-6.274, 3.692, 7.332], [-3.151, 3.707, 7.348], [3.141, 3.564, 7.394], [-1.567, 0.907, 7.406], [1.551, 2.729, 7.966], [-0.02, 5.453, 7.929], [-3.134, 5.461, 7.997], [-4.716, 2.708, 8.04], [-7.803, 2.723, 8.042], [-1.602, 2.765, 8.04], [3.144, 5.411, 8.065], [-0.094, 5.484, 9.707], [-4.796, 2.622, 9.852], [0.166, 0.166, 9.878], [-1.712, 2.814, 9.883], [3.194, 5.314, 9.918], [-1.504, 0.957, 10.256], [1.556, 6.223, 10.485], [-6.188, 3.727, 10.816], [-0.467, 3.912, 10.822], [-1.108, 6.707, 10.868], [-3.324, 3.19, 10.925], [3.62, 3.921, 11.231], [-4.6, 4.679, 11.766], [0.576, 2.694, 12.01], [-2.477, 6.431, 12.149], [0.185, 5.462, 12.199], [-1.509, 0.87, 12.234], [-4.015, 1.748, 12.249], [-2.004, 3.675, 12.778], [-6.688, 2.727, 12.828], [2.728, 4.525, 13.076], [1.936, 2.266, 14.375], [-4.363, 3.2, 14.394], [-3.543, 5.432, 14.432], [-1.222, 5.909, 14.492], [-0.392, 1.836, 14.486], [0.354, 4.048, 14.498], [5.101, 4.976, 14.562], [1.164, 6.395, 14.555], [-2.792, 1.414, 14.578], [-6.702, 2.743, 16.062], [2.73, 4.536, 16.109], [-2.005, 3.647, 16.054], [0.098, 5.461, 16.612], [-4.605, 4.538, 16.584], [-1.469, 0.921, 16.672], [0.631, 2.715, 17.098], [-4.082, 1.839, 17.168], [-2.525, 6.372, 17.158], [-0.168, 6.835, 18.719], [3.0, 3.204, 18.728], [-1.748, 2.27, 18.793], [-0.987, 4.551, 18.656], [-5.653, 3.612, 18.736], [3.798, 5.449, 18.813], [1.442, 5.012, 18.688], [-3.329, 4.108, 18.769], [-0.146, 0.436, 18.814]]}, "structure_relaxed_in_r2scan": {"lattice_angstrom": [[6.291, 5.448, 0.0], [-7.864, 2.724, 0.0], [3.765, -1.328, 33.587]], "species": ["Ta", "Ta", "Ta", "V", "Ta", "V", "Ta", "V", "Ta", "N", "N", "N", "V", "V", "V", "V", "V", "V", "N", "N", "N", "N", "V", "Ga", "N", "Ga", "N", "N", "Ga", "N", "N", "Ga", "N", "Ga", "Ga", "N", "Ga", "Al", "Al", "Al", "Al", "Al", "Al", "Al", "N", "N", "N", "N", "N", "N", "N", "Ga", "Ga", "Ga", "Ga", "Ga", "Ga", "Ga", "N", "N", "N", "N", "N", "N", "N", "Al", "Al", "Al", "Al", "Al", "Al", "Al", "N", "N", "N", "N", "N", "N", "N", "Ga", "Ga", "Ga", "Ga", "Ga", "Ga", "Ga", "N", "N", "N", "N", "N", "N", "N", "Al", "Al", "Al", "Al", "Al", "Al", "Al", "N", "N", "N", "N", "N", "N", "N", "Ga", "Ga", "Ga", "Ga", "Ga", "Ga", "Ga", "N", "N", "N", "N", "N", "N", "N", "Al", "Al", "Al", "Al", "Al", "N", "N", "N", "N", "N", "N", "N", "Ta", "V", "V", "Ta", "Ta", "V", "Ta", "Ta", "Ta", "V", "V", "V", "V", "V", "V", "V", "V", "V", "Ta", "Ta", "Ta", "V", "V", "V", "Ta", "Ta", "Ta", "V", "V", "V", "V", "V", "V", "V", "V", "V"], "cartesian_positions_angstrom": [[-3.134, 4.053, -13.408], [-0.009, 0.408, -13.204], [1.535, 4.981, -13.112], [2.093, 2.154, -12.658], [4.074, 3.969, -12.455], [-1.084, 5.916, -12.492], [-0.573, 3.222, -12.217], [-2.569, 1.293, -12.544], [-5.112, 2.263, -11.808], [-2.847, 2.968, -11.57], [-0.823, 7.501, -11.345], [-5.418, 4.102, -10.784], [-3.589, 4.585, -10.73], [0.502, 1.164, -10.526], [1.898, 3.305, -10.589], [-2.384, 7.249, -10.35], [2.946, 5.618, -10.491], [0.149, 5.287, -10.405], [3.699, 3.743, -10.112], [0.004, 3.274, -10.039], [-1.463, 0.773, -9.721], [1.461, 6.608, -9.928], [-1.8, 2.6, -9.968], [-3.222, 3.692, -8.085], [0.012, 5.435, -7.321], [1.542, 6.45, -7.954], [-1.581, 2.72, -7.343], [3.088, 5.455, -7.294], [0.034, 3.611, -7.883], [1.596, 2.714, -7.299], [-1.564, 8.101, -7.166], [-1.568, 6.323, -8.056], [-4.763, 2.783, -7.296], [3.181, 3.629, -7.879], [-1.539, 0.827, -7.754], [-3.138, 5.452, -7.251], [-6.39, 3.592, -8.079], [-4.734, 2.748, -5.404], [-3.14, 5.445, -5.372], [-1.592, 2.733, -5.399], [-0.008, 5.45, -5.395], [0.009, -0.022, -5.325], [1.574, 2.712, -5.383], [3.115, 5.448, -5.371], [-6.294, 3.639, -4.792], [3.14, 3.634, -4.816], [-3.152, 3.629, -4.816], [-1.57, 6.335, -4.788], [-1.591, 0.911, -4.824], [-0.007, 3.628, -4.838], [1.555, 6.369, -4.826], [-6.291, 3.632, -2.846], [3.145, 3.632, -2.846], [-3.145, 3.632, -2.846], [-1.573, 6.356, -2.846], [-1.573, 0.908, -2.846], [0.0, 3.632, -2.846], [1.573, 6.356, -2.846], [-4.718, 2.724, -2.178], [-3.145, 5.448, -2.178], [-1.573, 2.724, -2.178], [0.0, 5.448, -2.178], [0.0, 0.0, -2.178], [1.573, 2.724, -2.178], [3.145, 5.448, -2.178], [-4.718, 2.724, -0.286], [-3.145, 5.448, -0.286], [-1.573, 2.724, -0.286], [0.0, 5.448, -0.286], [0.0, 0.0, -0.286], [1.573, 2.724, -0.286], [3.145, 5.448, -0.286], [-6.291, 3.632, 0.286], [3.145, 3.632, 0.286], [-3.145, 3.632, 0.286], [-1.573, 6.356, 0.286], [-1.573, 0.908, 0.286], [0.0, 3.632, 0.286], [1.573, 6.356, 0.286], [-6.291, 3.632, 2.252], [3.145, 3.632, 2.252], [-3.145, 3.632, 2.252], [-1.573, 6.356, 2.252], [-1.573, 0.908, 2.252], [0.0, 3.632, 2.252], [1.573, 6.356, 2.252], [-4.718, 2.724, 2.919], [-3.145, 5.448, 2.919], [-1.573, 2.724, 2.919], [0.0, 5.448, 2.919], [0.0, 0.0, 2.919], [1.573, 2.724, 2.919], [3.145, 5.448, 2.919], [-4.715, 2.723, 4.81], [-3.15, 5.454, 4.827], [-1.578, 2.724, 4.819], [-0.002, 5.449, 4.816], [0.007, 0.006, 4.815], [1.58, 2.733, 4.831], [3.161, 5.438, 4.823], [-6.282, 3.623, 5.369], [3.15, 3.642, 5.371], [-3.15, 3.622, 5.374], [-1.564, 6.372, 5.361], [-1.563, 0.911, 5.43], [-0.016, 3.636, 5.364], [1.586, 6.353, 5.389], [-1.635, 6.363, 7.321], [1.609, 6.341, 7.33], [0.029, 3.592, 7.332], [-6.269, 3.696, 7.335], [-3.146, 3.707, 7.345], [3.148, 3.568, 7.396], [-1.556, 0.91, 7.411], [1.56, 2.734, 7.956], [-0.015, 5.454, 7.922], [-3.128, 5.46, 7.981], [-4.711, 2.716, 8.021], [-7.798, 2.725, 8.045], [-1.599, 2.765, 8.036], [3.156, 5.416, 8.059], [-0.066, 5.489, 9.705], [-4.778, 2.635, 9.844], [0.17, 0.153, 9.892], [-1.692, 2.819, 9.888], [3.204, 5.328, 9.922], [-1.486, 0.974, 10.27], [1.56, 6.24, 10.468], [-6.17, 3.72, 10.816], [-0.417, 3.884, 10.81], [-1.092, 6.7, 10.895], [-3.308, 3.203, 10.922], [3.651, 3.906, 11.178], [-4.608, 4.709, 11.74], [0.574, 2.671, 12.03], [-2.482, 6.405, 12.172], [0.164, 5.431, 12.18], [-1.517, 0.862, 12.238], [-4.033, 1.734, 12.232], [-2.023, 3.66, 12.82], [-6.699, 2.713, 12.821], [2.708, 4.53, 13.071], [1.928, 2.265, 14.395], [-4.394, 3.211, 14.402], [-3.583, 5.434, 14.44], [-1.244, 5.877, 14.492], [-0.416, 1.82, 14.488], [0.35, 4.043, 14.49], [5.085, 4.957, 14.563], [1.151, 6.383, 14.536], [-2.811, 1.409, 14.576], [-6.73, 2.735, 16.07], [2.713, 4.543, 16.118], [-2.023, 3.628, 16.071], [0.081, 5.455, 16.62], [-4.631, 4.545, 16.61], [-1.481, 0.916, 16.675], [0.62, 2.719, 17.135], [-4.109, 1.835, 17.185], [-2.549, 6.362, 17.176], [-0.192, 6.822, 18.752], [2.984, 3.214, 18.776], [-1.765, 2.252, 18.796], [-0.997, 4.532, 18.694], [-5.683, 3.607, 18.767], [3.786, 5.448, 18.862], [1.422, 5.005, 18.743], [-3.347, 4.083, 18.793], [-0.178, 0.427, 18.823]]}}], "notes_on_the_results": {"notes": ["in cells 1 and 2 the two interfaces together hold much more N than the semiconductor's formula gives, as the search could add and remove atoms; a real contact with less N to draw on could have another barrier", "in all of its cells the two crystals have mixed, so the interface isn't abrupt: the barrier there is that of the mixed layer found, and not of the contact's own crystal and face, and the interface energy includes the heat of that reaction, as far as this thin cell and short search let it go", "the search could add or remove atoms at the chemical potentials given, as if from a reservoir, and the interface energy includes what that gained; had the two crystals been their only source, with pure elements left over or the alloy's proportions shifted, the same cells would give 0.84 J/m², or less if those elements reacted in turn"]}, "run_times": ["structure search with the learned potential PET-MAD, 2 runs (169 to 181 atoms): 891 to 1,010 s each on 16 vCPUs (AMD EPYC).", "r²SCAN relaxation in our DFT code, 2 runs (169 to 181 atoms): 285 to 938 s each on 16 vCPUs (Intel Xeon).", "r²SCAN single point in our DFT code (181 atoms): 3,873 s on 16 vCPUs (Intel Xeon).", "r²SCAN single point in our DFT code (169 atoms): 202 s on 16 vCPUs (Intel Xeon)."]}